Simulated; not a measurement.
{"formula": "K2Pt(NO2)4Cl2", "space_group": "P2_1/c", "property": "elastic stiffness", "method": {"name": "r²SCAN, from the stresses under strains of about 1% with the atoms relaxed, at 0 K", "program": "dft", "known_error": "In our tests of r²SCAN on semiconductors and insulators without moments, the bulk modulus was typically 6% from the measured one (167 crystals), and the shear modulus 4%, mostly too high (57)."}, "notes": ["The constants are the independent ones, in Voigt's notation, with x along a and y in the plane of a and b.", "The first three moduli are a polycrystal's, as Hill's means of Reuss's and Voigt's bounds, and they give the sound speeds and the Debye temperature. The hydrostatic bulk modulus is a single crystal's, in the limit of zero pressure. The minimum conductivity is Cahill's estimate of what vibrations alone would carry in the same solid fully disordered, at high temperature, and isn't the crystal's.", "An elastically stable crystal can still have unstable vibrations.", "The values leave out spin–orbit coupling.", "The remaining notes are on the crystal's structure and ground state.", "A real form can lie above another if it is made at high pressure or temperature. DFT can also misrank two forms, as r²SCAN puts rutile above anatase, and hcp Co above bcc.", "In our tests on compounds of Rh, Ir, Pd, Pt or Au with oxygen or a halogen, the gap in r²SCAN was typically 30 to 50% narrower than HSE06's, which may itself be too wide."], "caution": "Some of these results are doubtful; see the notes after them.", "values": {"bulk_modulus_GPa": 15.9, "shear_modulus_GPa": 6.2, "young_modulus_GPa": 16.4, "poisson_ratio": 0.33, "elastically_stable": true, "elastic_constants_GPa": {"C11": 45.2, "C12": 3.7, "C13": 12.8, "C22": 21.2, "C23": 8.6, "C33": 36.9, "C44": 5.5, "C55": 10.6, "C66": 1.4, "C15": 1.2, "C25": 1.3, "C35": -0.8, "C46": -1.1}, "density_g_per_cm3": 3.06, "hydrostatic_bulk_modulus_GPa": 14.8, "bulk_modulus_bounds_GPa": [14.8, 17.1], "shear_modulus_bounds_GPa": [3.6, 8.7], "universal_anisotropy_index": 7.2, "bulk_over_shear_modulus": 2.58, "young_moduli_along_x_y_z_GPa": [40.5, 19.0, 30.3], "linear_compressibilities_along_x_y_z_per_TPa": [15.5, 39.8, 12.3], "longitudinal_sound_speed_km_per_s": 2.81, "transverse_sound_speed_km_per_s": 1.42, "mean_sound_speed_km_per_s": 1.59, "debye_temperature_K": 185, "minimum_lattice_thermal_conductivity_W_per_m_K": 0.48}, "structure": {"cell": {"a": 7.66, "b": 9.706, "c": 8.693, "beta": 117.67}, "sites": [["K", "4e", 0.3505, 0.0203, 0.7095], ["Pt", "2a", 0, 0, 0], ["N", "4e", 0.1316, -0.0022, 0.2702], ["N", "4e", 0.2006, 0.657, 0.5239], ["Cl", "4e", 0.2318, 0.1643, 0.0168], ["O", "4e", 0.0289, 0.4938, 0.843], ["O", "4e", 0.2026, 0.7412, 0.1066], ["O", "4e", 0.3116, -0.0112, 0.3515], ["O", "4e", 0.3165, 0.64, 0.4649]], "relaxed_in": "r²SCAN", "starting_structure": "a measured one from the Crystallography Open Database"}, "ground_state": {"method": "r²SCAN", "program": "dft", "energy_above_hull_meV_per_atom": 29, "magnetic_order": "none"}, "notes_on_the_results": {"notes": ["The crystal is so anisotropic that its polycrystal's shear modulus, and what follows from that, is only a rough guide.", "Its softest strain costs so little that a small error could make it unstable, so the shear modulus, and all that follows from that, is rough.", "The remaining notes are on the crystal's structure and ground state.", "The crystal's relaxation moved far from the starting structure.", "Its cell's c ends 8% shorter than in the measured structure from which it began, which is beyond the usual error.", "Started from a learned potential's guess instead, DFT relaxes the crystal into another form, with space group P2_1/c and 16.39 Å³ per atom, which is 17 meV per atom lower.", "Another structure of this formula, one from the Materials Project in space group P2_1/c too but with its atoms arranged differently, lies 17 meV per atom below the crystal."]}, "run_times": {"this_property": ["r²SCAN relaxation in a fixed cell for the elastic constants, 9 runs (34 atoms, 45 k-points): from 21 s (4 steps) to 49 s (7 steps) on 16 vCPUs (AMD EPYC), summing to 5.7 min."]}}